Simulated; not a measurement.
{"material": "Zr₅Te₄ on Si(110)", "family": "metallic compounds on silicon and germanium", "design": {"semiconductor": "Si", "face": "(110)", "contact": "Zr5Te4"}, "name": "Zr₅Te₄ on Si(110)", "semiconductor": "Si", "semiconductor_face": "(110)", "contact": "Zr5Te4", "contact_structure": "relaxed from COD 8101423", "contact_space_group": "I4/m", "spin": "none, so any magnetic order is left out", "terminating_element": null, "segregated_element": null, "method": "Periodic cells of alternating semiconductor and contact, each with two interfaces and its own orientation of the contact, which takes the strain. The learned potential PET-MAD chose each cell's endings and arrangement. Our DFT code then relaxed all but the semiconductor's middle in r²SCAN (PAW, 480 eV). A barrier joins r²SCAN's Fermi level to the bulk's HSE06 band edges through the electrostatic potential in that middle, with spin–orbit coupling in the valence edge. It and the interface energy are means of the cell's two interfaces. The interface energy is against the bulk semiconductor and the strained contact, whose strain energy is the learned potential's, at the chemical potentials given, and against the pure element for any added atoms. A relaxation has settled once its forces are under 0.12 eV/Å and the next step promises under 0.03 eV, or once they are under 0.35 eV/Å and two steps have gained under 0.03 eV.", "check_against_measurements": {"summary": "This method failed its comparison with measurements on such contacts. Against published barriers of 12 compound contacts on Si and Ge, half of them sputtered nitrides and most with one reading, it was 0.30 eV off (root mean square). The difference between two contacts was 0.36 eV off, which is worse than the 0.26 eV of predicting none, and had the right sign in only 7 of 18 pairs that differ by 0.2 eV or more. Three of the nitrides, including the worst miss, had an amorphous layer at the interface, which the calculation lacks, but it fails without them too. SiGe and interface energies are unchecked. So these values are this method's, and aren't known to be a real contact's.", "properties": {}}, "notes": ["every interface is clean and at 0 K; the search lets the outer 3 to 4 Å of each crystal mix, which for a reactive metal can take up most or all of the contact, as that may be only 11 Å thick", "the search is short and can miss the lowest arrangement, and the barriers have no image lowering or band bending", "the k-mesh is shifted to leave out the zone's centre, so states at a band's very edge aren't sampled; a negative barrier means that the Fermi level lies in the band, and its size is rough", "VASP supplied the band edges' small steps from the k-mesh to the true extrema, and the spin–orbit shift"], "caution": "Some of these results are doubtful; see the notes after them.", "electron_barrier_eV": 0.43, "hole_barrier_eV": 0.69, "hse06_band_gap_eV": 1.12, "interface_energy_J_per_m2": 0.68, "values_are": "means over the cells", "cells_without_a_result": 0, "barrier_standard_error_eV": 0.13, "barrier_standard_error_is": "from the difference between a cell's two interfaces", "chemical_potentials_against_the_elements_eV": {"Si": 0.0, "Zr": -0.87, "Te": -1.09}, "cells": [{"contact_face": "(100)", "contact_strains_percent": [0.2, -1.0], "area_angstrom2": 83.7, "formula": "Si104Te18Zr22", "electron_barrier_eV": 0.48, "hole_barrier_eV": 0.64, "interface_energy_J_per_m2": 0.73, "rough_electron_barriers_at_the_semiconductors_upper_and_lower_faces_from_the_field_in_its_middle_eV": [0.69, 0.27], "k_mesh": [4, 4, 1], "largest_force_eV_per_angstrom": 0.049, "relaxation_settled": true, "thickest_mixed_layer_angstrom": 0.0, "contact_atoms": 40, "contact_atoms_over_3.6_angstrom_from_the_semiconductors": 26, "structure_from_the_learned_potential": {"lattice_angstrom": [[7.693, 0.0, 0.0], [0.0, 10.879, 0.0], [3.816, -5.229, 37.287]], "species": ["Zr", "Zr", "Te", "Te", "Zr", "Zr", "Te", "Te", "Zr", "Zr", "Si", "Si", "Si", "Si", "Si", "Si", "Si", "Si", "Si", "Si", "Si", "Si", "Si", "Si", "Si", "Si", "Si", "Si", "Si", "Si", "Si", "Si", "Si", "Si", "Si", "Si", "Si", "Si", "Si", "Si", "Si", "Si", "Si", "Si", "Si", "Si", "Si", "Si", "Si", "Si", "Si", "Si", "Si", "Si", "Si", "Si", "Si", "Si", "Si", "Si", "Si", "Si", "Si", "Si", "Si", "Si", "Si", "Si", "Si", "Si", "Si", "Si", "Si", "Si", "Si", "Si", "Si", "Si", "Si", "Si", "Si", "Si", "Si", "Si", "Si", "Si", "Si", "Si", "Si", "Si", "Si", "Si", "Si", "Si", "Si", "Si", "Si", "Si", "Si", "Si", "Si", "Si", "Si", "Si", "Si", "Si", "Si", "Si", "Si", "Si", "Si", "Si", "Si", "Si", "Te", "Te", "Zr", "Zr", "Zr", "Zr", "Te", "Te", "Te", "Te", "Zr", "Zr", "Zr", "Zr", "Te", "Te", "Zr", "Zr", "Te", "Te", "Zr", "Zr", "Zr", "Zr", "Te", "Te", "Te", "Te", "Zr", "Zr"], "cartesian_positions_angstrom": [[1.946, 0.818, -15.388], [5.793, 0.818, -15.388], [0.017, 6.088, -14.448], [3.863, 6.088, -14.447], [3.867, 3.029, -13.777], [0.021, 3.029, -13.777], [3.87, 0.072, -13.443], [0.023, 0.072, -13.443], [1.94, 5.401, -12.328], [5.786, 5.401, -12.328], [5.787, 2.545, -11.735], [1.941, 2.545, -11.735], [5.778, 8.07, -11.707], [1.931, 8.07, -11.708], [3.855, 9.369, -11.393], [0.009, 9.369, -11.393], [3.864, 3.82, -11.166], [0.017, 3.82, -11.166], [1.93, 1.339, -9.683], [5.776, 1.339, -9.683], [1.938, 6.892, -9.646], [5.784, 6.892, -9.646], [3.852, 10.871, -9.604], [7.698, 10.871, -9.604], [3.86, 5.51, -9.58], [0.014, 5.51, -9.581], [1.931, 2.724, -7.754], [5.777, 2.724, -7.754], [1.93, 8.174, -7.663], [5.777, 8.174, -7.663], [0.008, 9.529, -7.676], [3.854, 9.529, -7.676], [3.855, 4.085, -7.694], [0.008, 4.085, -7.694], [5.773, 6.79, -5.763], [5.774, 1.379, -5.796], [1.927, 6.79, -5.763], [1.928, 1.379, -5.796], [0.004, 0.016, -5.761], [0.003, 5.435, -5.765], [3.85, 0.016, -5.761], [3.849, 5.435, -5.765], [0.0, 9.519, -3.846], [0.0, 4.08, -3.846], [3.846, 9.519, -3.846], [3.846, 4.08, -3.846], [1.923, 2.72, -3.846], [1.923, 8.159, -3.846], [5.77, 2.72, -3.846], [5.77, 8.159, -3.846], [1.923, 1.36, -1.923], [1.923, 6.8, -1.923], [5.77, 1.36, -1.923], [5.77, 6.8, -1.923], [3.846, 5.44, -1.923], [3.846, 0.0, -1.923], [0.0, 5.44, -1.923], [0.0, 0.0, -1.923], [3.846, 4.08, 0.0], [3.846, 9.519, 0.0], [0.0, 4.08, 0.0], [0.0, 9.519, 0.0], [5.77, 8.159, 0.0], [5.77, 2.72, 0.0], [1.923, 8.159, 0.0], [1.923, 2.72, 0.0], [5.77, 6.8, 1.923], [5.77, 1.36, 1.923], [1.923, 6.8, 1.923], [1.923, 1.36, 1.923], [0.0, 0.0, 1.923], [0.0, 5.44, 1.923], [3.846, 0.0, 1.923], [3.846, 5.44, 1.923], [0.0, 9.519, 3.846], [0.0, 4.08, 3.846], [3.846, 9.519, 3.846], [3.846, 4.08, 3.846], [1.923, 2.72, 3.846], [1.923, 8.159, 3.846], [5.77, 2.72, 3.846], [5.77, 8.159, 3.846], [1.92, 1.358, 5.769], [1.919, 6.807, 5.796], [5.767, 1.358, 5.769], [5.766, 6.807, 5.796], [3.842, 5.458, 5.756], [3.843, -0.02, 5.778], [-0.005, 5.458, 5.756], [-0.004, -0.02, 5.778], [3.84, 9.452, 7.678], [-0.006, 9.452, 7.678], [5.763, 2.777, 7.654], [1.917, 2.777, 7.654], [3.841, 4.143, 7.697], [-0.006, 4.143, 7.697], [5.763, 8.095, 7.786], [1.917, 8.094, 7.786], [3.836, 10.871, 9.512], [-0.011, 10.871, 9.512], [5.759, 1.335, 9.492], [1.912, 1.334, 9.492], [3.838, 5.412, 9.72], [-0.008, 5.412, 9.72], [1.916, 6.842, 9.852], [5.762, 6.843, 9.852], [3.834, 3.673, 11.376], [-0.012, 3.673, 11.376], [3.837, 9.782, 11.57], [-0.009, 9.782, 11.57], [1.912, 2.282, 11.643], [5.758, 2.283, 11.643], [1.914, 8.303, 11.838], [5.761, 8.303, 11.838], [3.832, 5.459, 13.267], [7.679, 5.46, 13.267], [1.911, 10.763, 13.426], [5.758, 10.763, 13.426], [1.909, 7.191, 14.441], [5.755, 7.191, 14.441], [5.757, 2.488, 14.948], [1.911, 2.488, 14.948], [-0.013, 9.321, 15.198], [3.834, 9.322, 15.198], [3.835, 4.491, 15.945], [-0.011, 4.491, 15.945], [-0.011, 1.014, 16.548], [3.836, 1.014, 16.549], [1.911, 6.245, 17.286], [5.757, 6.245, 17.286], [5.759, 3.123, 17.959], [1.912, 3.123, 17.959], [5.758, 0.058, 18.536], [1.911, 0.058, 18.536], [-0.013, 5.287, 19.341], [3.833, 5.287, 19.341], [-0.012, 1.721, 20.01], [3.834, 1.721, 20.009], [-0.008, 8.069, 20.402], [3.839, 8.069, 20.402], [5.756, 3.743, 20.939], [1.909, 3.743, 20.939], [5.759, 10.064, 21.372], [1.913, 10.064, 21.372]]}, "structure_relaxed_in_r2scan": {"lattice_angstrom": [[7.693, 0.0, 0.0], [0.0, 10.879, 0.0], [3.827, -5.115, 37.284]], "species": ["Zr", "Zr", "Te", "Te", "Zr", "Zr", "Te", "Te", "Zr", "Zr", "Si", "Si", "Si", "Si", "Si", "Si", "Si", "Si", "Si", "Si", "Si", "Si", "Si", "Si", "Si", "Si", "Si", "Si", "Si", "Si", "Si", "Si", "Si", "Si", "Si", "Si", "Si", "Si", "Si", "Si", "Si", "Si", "Si", "Si", "Si", "Si", "Si", "Si", "Si", "Si", "Si", "Si", "Si", "Si", "Si", "Si", "Si", "Si", "Si", "Si", "Si", "Si", "Si", "Si", "Si", "Si", "Si", "Si", "Si", "Si", "Si", "Si", "Si", "Si", "Si", "Si", "Si", "Si", "Si", "Si", "Si", "Si", "Si", "Si", "Si", "Si", "Si", "Si", "Si", "Si", "Si", "Si", "Si", "Si", "Si", "Si", "Si", "Si", "Si", "Si", "Si", "Si", "Si", "Si", "Si", "Si", "Si", "Si", "Si", "Si", "Si", "Si", "Si", "Si", "Te", "Te", "Zr", "Zr", "Zr", "Zr", "Te", "Te", "Te", "Te", "Zr", "Zr", "Zr", "Zr", "Te", "Te", "Zr", "Zr", "Te", "Te", "Zr", "Zr", "Zr", "Zr", "Te", "Te", "Te", "Te", "Zr", "Zr"], "cartesian_positions_angstrom": [[1.933, 0.71, -15.468], [5.779, 0.71, -15.468], [0.009, 6.016, -14.441], [3.855, 6.016, -14.441], [3.856, 2.975, -13.772], [0.009, 2.975, -13.772], [3.856, 0.039, -13.474], [0.01, 0.039, -13.474], [1.932, 5.374, -12.327], [5.778, 5.374, -12.327], [5.778, 2.504, -11.787], [1.932, 2.504, -11.787], [5.777, 8.043, -11.717], [1.93, 8.043, -11.717], [3.854, 9.342, -11.404], [0.007, 9.342, -11.404], [3.855, 3.8, -11.175], [0.009, 3.8, -11.175], [1.93, 1.348, -9.707], [5.776, 1.348, -9.707], [1.93, 6.896, -9.651], [5.777, 6.896, -9.651], [3.853, 10.861, -9.621], [7.699, 10.861, -9.621], [3.854, 5.502, -9.597], [0.007, 5.502, -9.597], [1.928, 2.722, -7.766], [5.774, 2.722, -7.766], [1.928, 8.168, -7.669], [5.775, 8.168, -7.668], [0.005, 9.528, -7.684], [3.851, 9.528, -7.684], [3.851, 4.094, -7.699], [0.004, 4.094, -7.699], [5.772, 6.791, -5.763], [5.772, 1.382, -5.803], [1.926, 6.791, -5.763], [1.926, 1.382, -5.803], [0.003, 0.014, -5.767], [0.002, 5.435, -5.764], [3.849, 0.014, -5.767], [3.849, 5.435, -5.764], [0.0, 9.519, -3.846], [0.0, 4.08, -3.846], [3.846, 9.519, -3.846], [3.846, 4.08, -3.846], [1.923, 2.72, -3.846], [1.923, 8.159, -3.846], [5.77, 2.72, -3.846], [5.77, 8.159, -3.846], [1.923, 1.36, -1.923], [1.923, 6.8, -1.923], [5.77, 1.36, -1.923], [5.77, 6.8, -1.923], [3.846, 5.44, -1.923], [3.846, 0.0, -1.923], [0.0, 5.44, -1.923], [0.0, 0.0, -1.923], [3.846, 4.08, 0.0], [3.846, 9.519, 0.0], [0.0, 4.08, 0.0], [0.0, 9.519, 0.0], [5.77, 8.159, 0.0], [5.77, 2.72, 0.0], [1.923, 8.159, 0.0], [1.923, 2.72, 0.0], [5.77, 6.8, 1.923], [5.77, 1.36, 1.923], [1.923, 6.8, 1.923], [1.923, 1.36, 1.923], [0.0, 0.0, 1.923], [0.0, 5.44, 1.923], [3.846, 0.0, 1.923], [3.846, 5.44, 1.923], [0.0, 9.519, 3.846], [0.0, 4.08, 3.846], [3.846, 9.519, 3.846], [3.846, 4.08, 3.846], [1.923, 2.72, 3.846], [1.923, 8.159, 3.846], [5.77, 2.72, 3.846], [5.77, 8.159, 3.846], [1.921, 1.364, 5.775], [1.921, 6.806, 5.789], [5.768, 1.364, 5.775], [5.768, 6.806, 5.789], [3.844, 5.461, 5.752], [3.844, -0.017, 5.783], [-0.002, 5.461, 5.752], [-0.002, -0.017, 5.783], [3.843, 9.452, 7.684], [-0.004, 9.452, 7.684], [5.766, 2.786, 7.664], [1.92, 2.786, 7.664], [3.843, 4.153, 7.691], [-0.004, 4.153, 7.691], [5.766, 8.093, 7.781], [1.92, 8.093, 7.781], [3.841, 10.879, 9.518], [-0.005, 10.879, 9.518], [5.764, 1.339, 9.492], [1.918, 1.339, 9.492], [3.841, 5.408, 9.718], [-0.005, 5.409, 9.718], [1.918, 6.843, 9.84], [5.764, 6.843, 9.84], [3.84, 3.655, 11.36], [-0.006, 3.655, 11.36], [3.839, 9.802, 11.593], [-0.007, 9.802, 11.593], [1.917, 2.26, 11.654], [5.764, 2.26, 11.654], [1.916, 8.289, 11.842], [5.762, 8.289, 11.842], [3.838, 5.452, 13.252], [7.684, 5.453, 13.252], [1.916, 10.722, 13.48], [5.762, 10.722, 13.48], [1.915, 7.173, 14.421], [5.76, 7.173, 14.421], [5.76, 2.483, 14.939], [1.914, 2.483, 14.939], [-0.008, 9.243, 15.26], [3.838, 9.244, 15.261], [3.837, 4.488, 15.935], [-0.01, 4.489, 15.935], [-0.01, 0.963, 16.482], [3.837, 0.963, 16.482], [1.914, 6.239, 17.281], [5.76, 6.239, 17.281], [5.76, 3.104, 17.956], [1.913, 3.104, 17.956], [5.76, 0.045, 18.495], [1.913, 0.045, 18.495], [-0.01, 5.305, 19.32], [3.836, 5.305, 19.32], [-0.01, 1.706, 19.976], [3.836, 1.706, 19.976], [-0.01, 8.114, 20.388], [3.836, 8.114, 20.388], [5.76, 3.733, 20.912], [1.913, 3.733, 20.912], [5.759, 10.123, 21.382], [1.913, 10.123, 21.382]]}}, {"contact_face": "(110)", "contact_strains_percent": [0.2, -6.7], "area_angstrom2": 83.7, "formula": "Si104Te24Zr43", "electron_barrier_eV": 0.39, "hole_barrier_eV": 0.73, "interface_energy_J_per_m2": 0.63, "rough_electron_barriers_at_the_semiconductors_upper_and_lower_faces_from_the_field_in_its_middle_eV": [0.53, 0.24], "k_mesh": [4, 4, 1], "largest_force_eV_per_angstrom": 0.093, "relaxation_settled": true, "thickest_mixed_layer_angstrom": 2.7, "contact_atoms": 67, "contact_atoms_over_3.6_angstrom_from_the_semiconductors": 41, "structure_from_the_learned_potential": {"lattice_angstrom": [[7.693, 5.44, 0.0], [-7.693, 5.44, 0.0], [-2.281, 3.3, 43.421]], "species": ["Zr", "Zr", "Te", "Te", "Te", "Zr", "Te", "Te", "Te", "Zr", "Zr", "Zr", "Zr", "Zr", "Zr", "Zr", "Si", "Zr", "Si", "Si", "Si", "Si", "Si", "Si", "Si", "Zr", "Si", "Zr", "Zr", "Si", "Si", "Si", "Si", "Si", "Si", "Si", "Si", "Si", "Si", "Si", "Si", "Si", "Si", "Si", "Si", "Si", "Si", "Si", "Si", "Si", "Si", "Si", "Si", "Si", "Si", "Si", "Si", "Si", "Si", "Si", "Si", "Si", "Si", "Si", "Si", "Si", "Si", "Si", "Si", "Si", "Si", "Si", "Si", "Si", "Si", "Si", "Si", "Si", "Si", "Si", "Si", "Si", "Si", "Si", "Si", "Si", "Si", "Si", "Si", "Si", "Si", "Si", "Si", "Si", "Si", "Si", "Si", "Si", "Si", "Si", "Si", "Si", "Si", "Si", "Si", "Si", "Si", "Si", "Si", "Si", "Si", "Si", "Si", "Si", "Si", "Si", "Zr", "Zr", "Zr", "Si", "Si", "Si", "Si", "Si", "Si", "Si", "Zr", "Zr", "Zr", "Si", "Zr", "Zr", "Zr", "Zr", "Zr", "Te", "Te", "Te", "Zr", "Zr", "Zr", "Te", "Te", "Te", "Te", "Te", "Te", "Zr", "Zr", "Zr", "Te", "Te", "Te", "Zr", "Zr", "Zr", "Zr", "Zr", "Zr", "Zr", "Zr", "Zr", "Te", "Te", "Te", "Zr", "Zr", "Zr", "Te", "Te", "Te"], "cartesian_positions_angstrom": [[2.805, 3.707, -16.262], [-4.879, 5.45, -16.264], [0.453, 5.418, -16.144], [0.587, 9.056, -16.151], [0.581, 1.826, -16.146], [2.779, 7.119, -15.93], [5.08, 5.501, -15.757], [-2.808, 7.281, -15.343], [-2.796, 3.674, -15.26], [7.355, 5.397, -13.981], [-0.195, 7.369, -13.898], [-0.185, 3.551, -13.891], [-5.34, 7.14, -13.7], [-5.317, 3.867, -13.607], [4.277, 4.014, -13.408], [4.887, 7.163, -13.058], [2.26, 6.677, -13.04], [-2.655, 5.538, -12.87], [0.174, 5.468, -11.985], [1.762, 3.706, -12.087], [0.455, 9.296, -11.743], [-1.572, 7.983, -11.672], [5.862, 5.047, -11.468], [-4.961, 5.594, -11.543], [-1.531, 3.537, -11.377], [0.304, 1.394, -11.337], [3.421, 5.626, -11.203], [3.174, 8.461, -10.614], [-4.039, 8.236, -10.526], [5.613, 7.101, -10.026], [-3.603, 5.503, -9.555], [0.202, 5.479, -9.606], [-6.648, 4.629, -9.6], [-1.691, 6.894, -9.517], [2.437, 6.092, -9.086], [-5.715, 6.688, -9.189], [3.667, 4.314, -7.795], [-1.932, 2.605, -7.776], [-0.095, 4.047, -7.749], [1.868, 2.823, -7.525], [-3.776, 4.042, -7.674], [2.009, 8.102, -7.727], [0.028, 9.419, -7.628], [-2.021, 8.311, -7.695], [1.948, 6.778, -5.762], [-1.955, 6.854, -5.802], [-1.902, 1.337, -5.794], [1.943, 1.348, -5.721], [-3.83, 5.446, -5.772], [0.029, -0.011, -5.776], [-0.032, 5.452, -5.82], [3.861, 5.444, -5.74], [-3.846, 4.08, -3.846], [0.0, 9.519, -3.846], [0.0, 4.08, -3.846], [3.846, 4.08, -3.846], [-1.923, 8.159, -3.846], [1.923, 2.72, -3.846], [1.923, 8.159, -3.846], [-1.923, 2.72, -3.846], [-1.923, 6.8, -1.923], [1.923, 1.36, -1.923], [1.923, 6.8, -1.923], [-1.923, 1.36, -1.923], [-7.693, 5.44, -1.923], [3.846, 5.44, -1.923], [-3.846, 5.44, -1.923], [0.0, 5.44, -1.923], [0.0, 9.519, 0.0], [3.846, 4.08, 0.0], [-3.846, 4.08, 0.0], [0.0, 4.08, 0.0], [1.923, 2.72, 0.0], [-1.923, 2.72, 0.0], [-1.923, 8.159, 0.0], [1.923, 8.159, 0.0], [1.923, 1.36, 1.923], [-1.923, 1.36, 1.923], [-1.923, 6.8, 1.923], [1.923, 6.8, 1.923], [3.846, 5.44, 1.923], [0.0, 5.44, 1.923], [-7.693, 5.44, 1.923], [-3.846, 5.44, 1.923], [3.846, 4.08, 3.846], [0.0, 4.08, 3.846], [0.0, 9.519, 3.846], [-3.846, 4.08, 3.846], [-1.923, 2.72, 3.846], [1.923, 8.159, 3.846], [1.923, 2.72, 3.846], [-1.923, 8.159, 3.846], [-1.943, 1.346, 5.765], [1.937, 6.795, 5.74], [1.922, 1.36, 5.781], [-1.927, 6.798, 5.772], [-0.0, 5.452, 5.747], [-3.85, 5.438, 5.795], [3.838, 5.416, 5.804], [-0.002, -0.001, 5.78], [1.944, 8.166, 7.634], [-0.026, 4.027, 7.617], [3.842, 4.033, 7.751], [-1.909, 8.149, 7.7], [-1.963, 2.717, 7.677], [0.016, 9.492, 7.694], [1.912, 2.69, 7.737], [-3.854, 4.119, 7.77], [1.875, 6.616, 9.358], [5.751, 6.699, 9.523], [-0.065, 5.29, 9.55], [-7.642, 5.446, 9.591], [-3.883, 5.532, 9.731], [3.833, 5.217, 9.795], [-1.922, 6.873, 9.676], [1.891, 1.465, 9.774], [3.556, 7.49, 11.234], [0.67, 3.31, 11.484], [0.313, 6.874, 11.606], [-2.035, 8.346, 11.619], [-1.562, 1.837, 11.784], [-0.335, 10.01, 11.743], [-3.906, 4.796, 12.004], [2.362, 5.225, 12.334], [-5.376, 6.932, 12.628], [1.802, 8.929, 12.508], [4.97, 5.116, 13.138], [-2.753, 6.759, 13.668], [-2.113, 3.632, 13.672], [-0.098, 5.6, 14.02], [-0.088, 1.208, 13.922], [-0.296, 8.637, 14.119], [2.113, 3.496, 14.423], [2.339, 6.962, 14.46], [-5.305, 5.046, 14.564], [-2.865, 8.804, 15.683], [5.064, 6.944, 15.597], [-2.98, 5.126, 16.179], [-0.606, 3.555, 16.51], [-0.697, 6.805, 16.602], [6.983, 5.046, 16.623], [1.47, 1.526, 16.583], [1.536, 8.698, 16.67], [1.807, 5.19, 16.832], [-1.824, 3.314, 19.274], [5.822, 5.133, 19.306], [-1.845, 6.952, 19.334], [0.405, 1.493, 19.314], [0.392, 8.762, 19.346], [0.413, 5.136, 19.332], [2.484, 6.966, 20.171], [2.486, 3.293, 20.154], [-5.207, 5.129, 20.12], [5.124, 6.959, 21.447], [-2.582, 8.762, 21.464], [-2.587, 5.118, 21.443], [-0.099, 10.581, 21.944], [-0.103, 6.954, 21.938], [-0.102, 3.315, 21.926], [-5.314, 6.911, 22.419], [2.384, 8.792, 22.424], [2.398, 5.128, 22.395], [-2.68, 6.931, 23.721], [-2.681, 3.327, 23.734], [5.014, 5.142, 23.733], [-0.6, 1.528, 24.556], [-0.622, 8.745, 24.59], [-0.576, 5.128, 24.542], [-6.089, 5.135, 24.599], [1.663, 6.942, 24.514], [1.684, 3.315, 24.52]]}, "structure_relaxed_in_r2scan": {"lattice_angstrom": [[7.693, 5.44, 0.0], [-7.693, 5.44, 0.0], [-2.329, 3.332, 43.39]], "species": ["Zr", "Zr", "Te", "Te", "Te", "Zr", "Te", "Te", "Te", "Zr", "Zr", "Zr", "Zr", "Zr", "Zr", "Zr", "Si", "Zr", "Si", "Si", "Si", "Si", "Si", "Si", "Si", "Zr", "Si", "Zr", "Zr", "Si", "Si", "Si", "Si", "Si", "Si", "Si", "Si", "Si", "Si", "Si", "Si", "Si", "Si", "Si", "Si", "Si", "Si", "Si", "Si", "Si", "Si", "Si", "Si", "Si", "Si", "Si", "Si", "Si", "Si", "Si", "Si", "Si", "Si", "Si", "Si", "Si", "Si", "Si", "Si", "Si", "Si", "Si", "Si", "Si", "Si", "Si", "Si", "Si", "Si", "Si", "Si", "Si", "Si", "Si", "Si", "Si", "Si", "Si", "Si", "Si", "Si", "Si", "Si", "Si", "Si", "Si", "Si", "Si", "Si", "Si", "Si", "Si", "Si", "Si", "Si", "Si", "Si", "Si", "Si", "Si", "Si", "Si", "Si", "Si", "Si", "Si", "Zr", "Zr", "Zr", "Si", "Si", "Si", "Si", "Si", "Si", "Si", "Zr", "Zr", "Zr", "Si", "Zr", "Zr", "Zr", "Zr", "Zr", "Te", "Te", "Te", "Zr", "Zr", "Zr", "Te", "Te", "Te", "Te", "Te", "Te", "Zr", "Zr", "Zr", "Te", "Te", "Te", "Zr", "Zr", "Zr", "Zr", "Zr", "Zr", "Zr", "Zr", "Zr", "Te", "Te", "Te", "Zr", "Zr", "Zr", "Te", "Te", "Te"], "cartesian_positions_angstrom": [[2.767, 3.691, -16.242], [-4.912, 5.453, -16.259], [0.445, 5.408, -16.144], [0.546, 9.051, -16.168], [0.543, 1.808, -16.146], [2.762, 7.123, -15.986], [5.032, 5.471, -15.646], [-2.814, 7.238, -15.316], [-2.798, 3.676, -15.227], [7.426, 5.382, -13.969], [-0.22, 7.311, -13.924], [-0.218, 3.518, -13.879], [-5.335, 7.137, -13.708], [-5.324, 3.797, -13.691], [4.347, 3.906, -13.299], [4.884, 7.126, -13.064], [2.186, 6.809, -12.828], [-2.701, 5.528, -12.753], [0.18, 5.464, -12.006], [1.785, 3.698, -12.114], [0.552, 9.179, -11.76], [-1.545, 8.011, -11.661], [5.907, 5.08, -11.407], [-5.086, 5.544, -11.612], [-1.56, 3.514, -11.377], [0.318, 1.444, -11.311], [3.398, 5.561, -11.232], [3.17, 8.459, -10.592], [-4.078, 8.208, -10.493], [5.611, 7.111, -10.006], [-3.625, 5.499, -9.603], [0.234, 5.423, -9.617], [-6.683, 4.632, -9.634], [-1.679, 6.868, -9.541], [2.502, 6.012, -9.08], [-5.711, 6.674, -9.161], [3.68, 4.317, -7.723], [-1.923, 2.578, -7.761], [-0.073, 4.012, -7.739], [1.907, 2.809, -7.49], [-3.748, 4.041, -7.692], [2.017, 8.102, -7.783], [0.022, 9.415, -7.645], [-2.027, 8.312, -7.733], [1.936, 6.791, -5.782], [-1.961, 6.867, -5.819], [-1.898, 1.328, -5.767], [1.934, 1.333, -5.704], [-3.828, 5.441, -5.78], [0.021, -0.025, -5.778], [-0.04, 5.454, -5.832], [3.854, 5.464, -5.705], [-3.846, 4.08, -3.846], [0.0, 9.519, -3.846], [0.0, 4.08, -3.846], [3.846, 4.08, -3.846], [-1.923, 8.159, -3.846], [1.923, 2.72, -3.846], [1.923, 8.159, -3.846], [-1.923, 2.72, -3.846], [-1.923, 6.8, -1.923], [1.923, 1.36, -1.923], [1.923, 6.8, -1.923], [-1.923, 1.36, -1.923], [-7.693, 5.44, -1.923], [3.846, 5.44, -1.923], [-3.846, 5.44, -1.923], [0.0, 5.44, -1.923], [0.0, 9.519, 0.0], [3.846, 4.08, 0.0], [-3.846, 4.08, 0.0], [0.0, 4.08, 0.0], [1.923, 2.72, 0.0], [-1.923, 2.72, 0.0], [-1.923, 8.159, 0.0], [1.923, 8.159, 0.0], [1.923, 1.36, 1.923], [-1.923, 1.36, 1.923], [-1.923, 6.8, 1.923], [1.923, 6.8, 1.923], [3.846, 5.44, 1.923], [0.0, 5.44, 1.923], [-7.693, 5.44, 1.923], [-3.846, 5.44, 1.923], [3.846, 4.08, 3.846], [0.0, 4.08, 3.846], [0.0, 9.519, 3.846], [-3.846, 4.08, 3.846], [-1.923, 2.72, 3.846], [1.923, 8.159, 3.846], [1.923, 2.72, 3.846], [-1.923, 8.159, 3.846], [-1.929, 1.351, 5.773], [1.95, 6.796, 5.736], [1.929, 1.366, 5.777], [-1.927, 6.802, 5.77], [0.005, 5.468, 5.734], [-3.847, 5.438, 5.79], [3.854, 5.422, 5.8], [0.012, -0.011, 5.798], [1.97, 8.128, 7.65], [-0.01, 4.074, 7.61], [3.853, 4.063, 7.757], [-1.91, 8.153, 7.699], [-1.94, 2.757, 7.667], [0.041, 9.473, 7.722], [1.916, 2.719, 7.71], [-3.856, 4.13, 7.773], [1.915, 6.575, 9.392], [5.807, 6.745, 9.51], [-0.074, 5.278, 9.59], [-7.616, 5.45, 9.606], [-3.92, 5.57, 9.712], [3.939, 5.241, 9.819], [-1.927, 6.877, 9.673], [1.866, 1.549, 9.762], [3.562, 7.479, 11.297], [0.657, 3.376, 11.544], [0.344, 6.981, 11.585], [-2.057, 8.376, 11.599], [-1.53, 1.833, 11.795], [-0.333, 10.036, 11.761], [-3.958, 4.895, 12.015], [2.179, 5.275, 12.573], [-5.334, 6.98, 12.638], [1.859, 8.955, 12.562], [4.927, 5.122, 13.12], [-2.728, 6.766, 13.662], [-2.266, 3.595, 13.688], [-0.057, 5.527, 13.949], [-0.095, 1.236, 13.921], [-0.295, 8.677, 14.097], [2.13, 3.459, 14.531], [2.369, 7.028, 14.513], [-5.345, 5.114, 14.583], [-2.855, 8.81, 15.694], [5.105, 6.946, 15.638], [-2.989, 5.158, 16.178], [-0.592, 3.653, 16.505], [-0.659, 6.825, 16.566], [7.008, 5.019, 16.624], [1.426, 1.556, 16.635], [1.569, 8.73, 16.709], [1.867, 5.222, 16.856], [-1.861, 3.335, 19.26], [5.792, 5.144, 19.294], [-1.884, 6.96, 19.295], [0.364, 1.521, 19.342], [0.358, 8.758, 19.353], [0.394, 5.162, 19.325], [2.474, 6.986, 20.16], [2.471, 3.309, 20.137], [-5.232, 5.144, 20.103], [5.078, 6.972, 21.456], [-2.619, 8.77, 21.457], [-2.63, 5.13, 21.436], [-0.119, 10.598, 21.934], [-0.109, 6.958, 21.939], [-0.106, 3.319, 21.93], [-5.283, 6.92, 22.411], [2.411, 8.817, 22.423], [2.414, 5.14, 22.389], [-2.683, 6.946, 23.725], [-2.681, 3.342, 23.747], [5.007, 5.144, 23.738], [-0.599, 1.522, 24.542], [-0.601, 8.753, 24.575], [-0.564, 5.153, 24.521], [-6.061, 5.152, 24.606], [1.692, 6.959, 24.537], [1.691, 3.324, 24.517]]}}], "notes_on_the_results": {"notes": ["the chemical potentials given are in the middle of the range that the two crystals allow; the search could add or remove atoms at those, as if from a reservoir, and the interface energy includes what that gained; had the two crystals been their only source, with pure elements left over, the same cells would give about 1.2 J/m², or less if those elements reacted in turn", "in 1 of its 2 cells the two crystals have mixed, so the interface isn't abrupt: the barrier there is that of the mixed layer found, and not of the contact's own crystal and face, and the interface energy includes the heat of that reaction, as far as this thin cell and short search let it go"]}, "run_times": ["structure search with the learned potential PET-MAD, 2 runs (144 to 171 atoms): 688 to 792 s each on 16 vCPUs (AMD EPYC).", "r²SCAN relaxation in our DFT code, 2 runs (144 to 171 atoms): 181 to 331 s each on 16 vCPUs (Intel Xeon).", "r²SCAN single point in our DFT code (144 atoms): 1,041 s on 16 vCPUs (Intel Xeon).", "r²SCAN single point in our DFT code (171 atoms): 203 s on 16 vCPUs (AMD EPYC)."]}